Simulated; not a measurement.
{"formula": "ScMg2Ag3", "space_group": "P4/mmm", "property": "relaxed structure and formation energy", "method": {"name": "r²SCAN", "program": "dft", "known_error": "On alloys and other crystals with few anions or none in our tests, it missed measured formation enthalpies by 0.05 eV per atom and volumes by 1.5% on average. Its competing phases and elements may have used any of our builds. Put on one zero, their energies agreed within 0.13 meV per atom in nine of ten, but about one magnetic run in fifty ended in another state."}, "notes": ["A learned potential took the relaxation's first steps, and DFT finished it. No distortion of lower symmetry was looked for, except any that an order of spins or orbitals brings, so the crystal may be unstable against one.", "The hull is built from a list of measured and predicted phases of these elements, in the same method. Most of those were relaxed by a learned potential and then loosely by DFT, which in a few left the potential's cell as it was.", "In our tests the cohesive energies of 22 transition metals missed by 0.4 eV per atom on average, and a compound carries its elements' errors in proportion.", "The states at the Fermi level are averaged over about 0.1 eV.", "A label such as Ag1 counts that element's sites, in the structure's order.", "The formation energy is relative to hcp Sc (ferromagnetic in r²SCAN, unlike the real metal; the moments lower that metal by about 40 meV per Sc atom), hcp Mg and fcc Ag.", "Our list of phases has no other structure of this formula, so none was compared."], "structure": {"cell": {"a": 3.323, "c": 10.162}, "sites": [["Sc", "1a", 0, 0, 0], ["Mg", "2g", 0, 0, 0.3362], ["Ag", "1d", 0.5, 0.5, 0.5], ["Ag", "2h", 0.5, 0.5, 0.1745]], "relaxed_in": "r²SCAN", "before_relaxation": {"source": "a calculated one from the Alexandria database", "space_group": "P4/mmm", "cell": {"a": 3.347, "c": 10.265}, "sites": [["Sc", "1a", 0, 0, 0], ["Mg", "2g", 0, 0, 0.3363], ["Ag", "1d", 0.5, 0.5, 0.5], ["Ag", "2h", 0.5, 0.5, 0.1739]]}}, "values": {"formation_energy_eV_per_atom": -0.227, "energy_above_hull_meV_per_atom": 19, "cohesive_energy_eV_per_atom": 2.9, "band_gap_eV": 0.0, "states_at_fermi_level_per_eV_per_atom": 0.47, "unenhanced_sommerfeld_coefficient_mJ_per_K2_per_mol_of_atoms": 1.11, "density_g_per_cm3": 6.17, "volume_Å3_per_atom": 18.71, "magnetic_order": "none", "dimensions_of_bonding": 3, "is_polar": false, "nearest_neighbours_Å": {"Mg–Ag": 2.87, "Sc–Ag": 2.94}, "neighbours": {"Sc": "8 Ag at 2.94 Å, 4 Sc at 3.32 Å and 2 Mg at 3.42 Å", "Mg": "8 Ag (4 at 2.87 and 4 at 2.88 Å), 5 Mg (4 at 3.32 and 1 at 3.33 Å) and 1 Sc at 3.42 Å", "Ag1": "8 Mg at 2.88 Å and 6 Ag (2 at 3.31 and 4 at 3.32 Å)", "Ag2": "4 Mg at 2.87 Å, 4 Sc at 2.94 Å and 5 Ag (1 at 3.31 and 4 at 3.32 Å)"}, "lowest_mixture_of_other_formulas": [{"formula": "ScMgAg2", "space_group": "Fm-3m", "share_of_atoms": 0.667, "formation_energy_eV_per_atom": -0.263, "structure_is_from": "the Materials Project"}, {"formula": "MgAg", "space_group": "Pm-3m", "share_of_atoms": 0.333, "formation_energy_eV_per_atom": -0.211, "structure_is_from": "the Materials Project"}], "energy_above_that_mixture_meV_per_atom": 19}, "notes_on_the_results": {"notes": ["The relaxed crystal is itself among the listed phases, one from Alexandria.", "No lower state came from starting with parallel or opposed spins."]}, "run_times": {"relaxation_and_ground_state": ["The learned potential PET-MAD, first guess at the structure, which DFT may not use (6 atoms): 9 s on 4 vCPUs (AMD EPYC).", "r²SCAN single point, 10 runs: from 6 s (6 atoms, 100 k-points, spin-polarised) to 25 s (12 atoms, 144 k-points, spin-polarised, light settings) on 4 vCPUs (AMD EPYC), summing to 2.3 min.", "r²SCAN relaxation (6 atoms, 324 k-points, 5 steps): 18 s on 4 vCPUs (AMD EPYC).", "r²SCAN relaxation (6 atoms, 768 k-points, 4 steps): 8 s on 16 vCPUs (AMD EPYC).", "r²SCAN single point with band energies (6 atoms, 392 k-points, bands at 196 k-points): 21 s on 4 vCPUs (AMD EPYC).", "Together these used 15 vCPU-minutes."]}}